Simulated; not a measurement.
{"formula": "Tm5In3", "space_group": "P6_3/mcm", "property": "optical response and colour of a metal", "method": {"name": "r²SCAN", "program": "our DFT code", "known_error": "In our tests on 21 metals, its reflectance near 633 nm missed the measured one by 4 percentage points in the median, but by 19 to 28 in copper, TiN and AuAl₂, and in an earlier test by 38 in VN."}, "notes": ["The spectrum is that of independent particles, without local fields or spin–orbit coupling. The free electrons' damping isn't calculated, but taken as 0.1 eV. The transitions between bands are smeared by 0.1 eV, and their lifetimes, which would smooth peaks and dips, are left out.", "A reflectance is a flat surface's at normal incidence, and the colour is that of its mirror reflection in daylight. They and ε are means over polarisations. The film is free-standing and has that mean ε, and the sunlight is AM1.5G. The sphere is far smaller than the wavelength, and a value for a range is a mean over photon energy. The dip is the lowest clear local minimum from 390 to 750 nm, and its place is only rough.", "The 4f electrons of Tm are held in the core, so every transition from or to them is missing.", "The lowest plasmon is taken as the first energy at which ε₁ rises through zero with an ε₂ under 2, or under 5 if that zero is sharp. The strongest peak of energy loss can lie far higher. Over 8 eV ε₁ often grazes zero, so the plasmon can be many eV wide, and another zero could have counted. Its energy hasn't been tested against measurement.", "The remaining notes are on the crystal's structure and ground state.", "A real form can lie above another if it is made at high pressure or temperature. DFT can also misrank two forms, as r²SCAN puts rutile above anatase, and hcp Co above bcc.", "Tm is calculated as trivalent, with its 4f electrons held in the core, so their moment and levels are left out. Its PAW file is pslibrary's, regenerated with an added f projector that was set by agreement with VASP."], "structure": {"cell": {"a": 8.89, "c": 6.449}, "sites": [["Tm", "4d", "1/3", "2/3", 0], ["Tm", "6g", 0.2374, 0, 0.25], ["In", "6g", 0.5987, 0, 0.25]], "relaxed_in": "r²SCAN", "starting_structure": "a calculated one from the Materials Project"}, "values": {"unscreened_plasma_energy_of_free_electrons_eV": 1.86, "least_unscreened_plasma_energy_over_polarisations_eV": 1.8, "polarisation_of_plasmon_and_onset": "none, as they are those of the mean ε", "lowest_plasmon_eV": 12.84, "interband_onset_eV": null, "reflectance_percent": {"450 nm": 44, "550 nm": 59, "633 nm": 55, "650 nm": 55}, "permittivity_at_633_nm": {"ε1": -2.1, "ε2": 19}, "dip_in_reflectance": {"wavelength_nm": 690, "reflectance_percent": 54}, "interband_ε2": {"0.5 eV": 53, "0.75 eV": 37, "1 eV": 27, "1.25 eV": 26, "1.5 eV": 22, "2 eV": 19, "3 eV": 7.1, "5 eV": 9.5}, "plasmonic_quality_−ε1/ε2_at_633_nm": 0.11, "colour_CIELAB": {"L*": 80, "a*": -4, "b*": 12, "C*": 13}, "sunlight_absorbed_by_an_opaque_piece_percent": 45, "daylight_through_a_10_nm_film_percent": 30, "width_of_hyperbolic_range_eV": 0.0, "absorption_of_a_small_sphere_in_water_um2_per_um3": {"400 to 700 nm": 25, "700 to 1350 nm": 6.0}, "mean_interband_ε2_from_800_to_2500_nm": 31}, "ground_state": {"method": "r²SCAN", "program": "our DFT code", "energy_above_hull_meV_per_atom": 14, "magnetic_order_without_4f_moments": "none"}, "notes_on_the_results": {"notes": ["The free electrons' plasma energy is 1.86 eV (1.8 across c and 2.0 along c). The mean ε₁ first rises through zero at 0.88 eV, but with an ε₂ of 29 that is too damped to count as a plasmon. The lowest zero that is sharp, or has little loss, is the plasmon at 12.84 eV.", "Up to 8 eV, the mean ε₂ of the transitions between bands has a local peak of 10 at 5.1 eV. It is already over 1 at 0.3 eV, the lowest energy that is looked at, so no onset is given. A clear window, in which it stays under 1 just above the plasmon, is looked for only where the plasmon lies under 5 eV.", "At 633 nm, by axis, ε is 1.1 + 19i across c and −8.4 + 20i along c. Depending on the polarisation, it reflects 52% across c and 63% along c, a contrast of 11 points.", "Between 0.5 and 5 eV, a small sphere of it in water absorbs with its most prominent peak at 4.20 eV, where its cross-section for each volume is 49 μm² per μm³ and ε is −0.44 + 5.9i for the polarisation that absorbs most. The sphere's plasmon needs ε₁ near −3.5 and a small ε₂.", "From 1.23 eV to 1.63 eV, ε₁ is negative for one polarisation and positive for another, and that is the widest of several such stretches. But to count as hyperbolic it has to be larger in size than ε₂ in both, and no such range is 0.05 eV wide. Within that stretch it comes nearest at 1.44 eV, where ε is −1.6 + 21i across c and 5.8 + 24i along c.", "The remaining notes are on the crystal's structure and ground state.", "Another structure of this formula, one built by analogy with a form of Ho₅In₃, in space group I4/mcm, lies 12 meV per atom below the crystal."]}, "run_times": {"this_property": ["Our DFT code, r²SCAN single point with independent-particle optics (16 atoms, 175 k-points, 170 empty bands): 42 min on 4 vCPUs (AMD EPYC)."]}}